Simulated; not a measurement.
{"formula": "MnPdTeO6", "space_group": "P-31c", "property": "phonon spectrum", "method": {"name": "harmonic phonons by finite displacements in r²SCAN+U", "program": "The DFT code for the forces and phonopy 4.13 for the interpolation, with our own scripts for the force constants and sums", "known_error": "In our tests of r²SCAN on magnetic insulators, mostly with a U, the highest optical frequency at Γ, without any longitudinal shift, was typically 1% from the measured one and at worst 35% (17 crystals), and the entropy, which lacks the spins' part, up to 22% too low (4)."}, "notes": ["The force constants are from frozen waves at 8 distinct wavevectors, on a superlattice that is at least 10 Å across.", "In its magnetic state the force constants repeat in a cell 2 times the primitive one, in which modes are counted.", "The LO–TO splitting is from Born charges and ε∞ found by perturbation theory with PBEsol+U, on the crystal as relaxed in PBEsol+U, with a U of 3.9 eV on Mn, so the longitudinal modes and the highest frequency are less sure than the rest.", "The modes are counted in a larger cell than the crystal's primitive one, and each wave holds several of the crystal's own. So Γ, the zone's boundary and a wave that doubles the cell are here the larger cell's, and no frequency counts as the crystal's value at one of those.", "The sums over the modes are given whether or not the crystal survives to each temperature, and leave out anharmonicity, thermal expansion and the spins' part.", "An instability between the calculated wavevectors could be missed, as could a weak one to a uniform strain.", "The Debye temperature is that of a Debye spectrum with the same mean frequency, and can lie far from the usual one, which rests on the sound waves.", "Wavevectors q are in the reciprocal axes of the conventional cell.", "The values leave out spin–orbit coupling.", "The remaining notes are on the crystal's structure and ground state.", "In our tests on oxides of divalent Mn or Ni, the gap in r²SCAN with a U was mostly too narrow, by up to 1.8 eV.", "r²SCAN+U can choose the wrong magnetic order, or give one to a crystal that really has none."], "caution": "The crystal's structure or ground state is in some doubt; see the notes after the results.", "structure": {"cell": {"a": 5.121, "c": 9.242}, "sites": [["Mn", "2b", 0, 0, 0], ["Pd", "2c", "1/3", "2/3", 0.25], ["Te", "2d", "2/3", "1/3", 0.25], ["O", "12i", 0.0089, 0.3587, 0.6347]], "relaxed_in": "r²SCAN+U (U = 1.7 eV on Mn)", "starting_structure": "a calculated one from the Alexandria database"}, "values": {"has_imaginary_modes": false, "highest_frequency_cm-1": 673, "dispersion_in_the_larger_cell_cm-1": {"(ζ, 0, 0)": {"ζ = 0": [0, 0, 0, 75, 75, 90, 98, 109, 109, 122, 129, 146, 147, 147, 155, 155, 162, "…", 656, 660, 662, 664, 671], "ζ = 1/4*": [54, 68, 90, 96, 99, 101, 113, 123, 124, 126, 140, 143, 145, 152, 157, "…", 655, 659, 659, 666, 670], "ζ = 1/2": [90, 90, 98, 98, 109, 109, 109, 109, 129, 129, 146, 146, 146, 146, 147, 147, 162, 162, 166, 166, 169, 169, 183, 183, 204, 204, 224, 224, 229, 229, "…", 650, 650, 652, 652, 656, 656, 661, 661, 664, 664]}, "(ζ, ζ, 0)": {"ζ = 0": [0, 0, 0, 75, 75, 90, 98, 109, 109, 122, 129, 146, 147, 147, 155, 155, 162, "…", 656, 660, 662, 664, 671], "ζ = 1/3*": [64, 78, 95, 100, 113, 115, 126, 126, 130, 133, 138, 139, 142, 144, 155, "…", 657, 658, 658, 662, 669], "ζ = 1/2": [90, 90, 98, 98, 109, 109, 109, 109, 129, 129, 146, 146, 146, 146, 147, 147, 162, 162, 166, 166, 169, 169, 183, 183, 204, 204, 224, 224, 229, 229, "…", 650, 650, 652, 652, 656, 656, 661, 661, 664, 664]}, "(0, 0, ζ)": {"ζ = 0": [0, 0, 0, 75, 75, 90, 98, 109, 109, 122, 129, 146, 147, 147, 155, 155, 162, "…", 656, 657, 660, 662, 664], "ζ = 1/4*": [25, 25, 43, 67, 67, 93, 100, 106, 108, 110, 130, 141, 148, 152, 159, 160, "…", 654, 658, 661, 662, 663], "ζ = 1/2": [49, 49, 49, 49, 81, 81, 99, 99, 105, 105, 134, 134, 154, 154, 161, 161, 168, 168, 168, 168, 173, 173, 192, 192, 213, 213, 222, 222, 228, 228, "…", 650, 650, 650, 650, 651, 651, 660, 660, 662, 662]}}, "density_of_states": {"bin_width_cm-1": 40, "percent_of_modes": [0, 2, 6, 7, 10, 4, 7, 7, 8, 4, 0, 0, 2, 14, 10, 7, 11]}, "mean_frequency_cm-1": 390, "mean_frequency_by_element_cm-1": {"Mn": 171, "Pd": 274, "Te": 247, "O": 470}, "debye_temperature_of_the_mean_frequency_K": 748, "widest_gap_cm-1": 119, "branch_groups": [{"branches": 60, "range_cm-1": [0, 394], "kinetic_energy_percent": {"O": 46, "Mn": 20, "Te": 17, "Pd": 16}}, {"branches": 48, "range_cm-1": [513, 673], "kinetic_energy_percent": {"O": 92}}], "zero_point_energy_meV_per_atom": 72.5, "vibrational_free_energy_meV_per_atom": {"50 K": 72, "100 K": 71, "200 K": 64, "298 K": 49, "600 K": -29, "1000 K": -188}, "vibrational_entropy_J_per_K_mol_atoms": {"50 K": 0.9, "100 K": 3.8, "200 K": 10.8, "298 K": 17.2, "600 K": 31.8, "1000 K": 43.9}, "isochoric_heat_capacity_J_per_K_mol_atoms": {"50 K": 2.2, "100 K": 6.6, "200 K": 13.9, "298 K": 18.3, "600 K": 22.9, "1000 K": 24.2}, "isochoric_specific_heat_at_298_K_J_per_g_K": 0.427, "mean_on_site_force_constant_N_per_m": {"Mn": 103, "Pd": 643, "Te": 670, "O": 233}, "rms_displacement_along_one_axis_at_298_K_Å": {"Mn": 0.079, "Pd": 0.057, "Te": 0.058, "O": 0.077}, "rms_displacement_along_one_axis_at_0_K_Å": {"Mn": 0.044, "Pd": 0.029, "Te": 0.029, "O": 0.053}, "rms_displacement_by_axis_at_298_K_Å": {"Mn": {"c": 0.077, "perpendicular to c": 0.08}, "Pd": {"c": 0.066, "perpendicular to c": 0.052}, "Te": {"c": 0.066, "perpendicular to c": 0.053}, "O": {"c": 0.081, "perpendicular to c": 0.075}}}, "ground_state": {"method": "r²SCAN+U", "program": "dft", "energy_above_hull_meV_per_atom": 0, "magnetic_order": "antiferromagnetic"}, "notes_on_the_results": {"notes": ["At Γ the optical modes are at 75, 75, 90, 98, 109, 109, 122, 129, 146, 147, 147, 155, 155, 162, 165, 166, 169, 177, 178, 184, 186, 202, 204, 217, 224, 229, 233, 233, 238, 242, 259, 264, 269, 270, 271, 271, 278, 283, 299, 300, 312, 318, 318, 321, 321, 321, 342, 344, 344, 350, 355, 359, 367, 367, 376, 381, 394, 515, 517, 517, 520, 520, 524, 533, 533, 535, 539, 539, 545, 549, 551, 553, 553, 554, 557, 560, 562, 566, 568, 583, 584, 586, 586, 587, 587, 594, 605, 606, 609, 610, 612, 617, 643, 643, 646, 647, 649, 651, 652, 655, 656, 656, 660, 662 and 664 cm⁻¹. That is without the field of a longitudinal wave, with which the highest is 671 cm⁻¹.", "On the zone's boundary, where a wave doubles the cell, the lowest mode at each point is 49 cm⁻¹ at q = (0, 0, 1/2), 55 cm⁻¹ at q = (1/4, 0, 0), 74 cm⁻¹ at q = (1/4, 0, 1/2), 90 cm⁻¹ at q = (1/2, 0, 0), 96 cm⁻¹ at q = (1/4, 1/4, 0), 98 cm⁻¹ at q = (1/4, 1/4, 1/2) and 99 cm⁻¹ at q = (1/2, 0, 1/2). The softest has 35% of its kinetic energy on Te, 30% on Pd, 26% on O and 10% on Mn, and moves the atoms mostly perpendicular to c.", "The forces are those of its calculated antiferromagnetic order at 0 K.", "The dispersion's lines are in the reciprocal axes of the conventional cell, and run from Γ up to the wave that doubles the cell in which modes are counted, so each point also has the modes that are folded onto it. A point with * is interpolated, which is least sure for the lowest branches, and can make a real mode imaginary. At ζ = 0 the longitudinal modes have their shift for that direction. The moments make some equivalent directions unlike. Each line is only one of those, and its indices don't say which. Only the lowest and the highest modes are listed, and … stands for the rest.", "The remaining notes are on the crystal's structure and ground state.", "A non-collinear magnetic order, of which none was calculated, is likely to be lower."]}, "run_times": {"this_property": ["r²SCAN+U single point, 250 runs (spin-polarised): from 71 s (72 atoms, 32 k-points) to 5.7 min (144 atoms, 16 k-points) on 16 vCPUs (AMD EPYC), summing to 15 h.", "PBEsol+U single point, 2 runs (72 atoms, spin-polarised): 31 s (16 k-points) and 61 s (60 k-points) on 16 vCPUs (AMD EPYC).", "PBEsol+U relaxation (72 atoms, 16 k-points, spin-polarised, 5 steps): 52 s on 16 vCPUs (AMD EPYC).", "PBEsol+U single point with band energies, 3 runs (72 atoms, 60 k-points, spin-polarised): from 71 s (bands at 10 k-points) to 1.9 min (bands at 25 k-points) on 16 vCPUs (AMD EPYC), summing to 4.8 min.", "PBEsol+U DFPT permittivity and Born charges with their ground state (72 atoms, 3×3×3 k-mesh, further k-points of its own for the field's response, spin-polarised): 8.5 min on 16 vCPUs (AMD EPYC).", "phonopy, phonon spectrum and thermal properties from given force constants (36 atoms): 10 s on 4 vCPUs (AMD EPYC).", "phonopy, phonon density of states from given force constants (36 atoms): 4 s on 4 vCPUs (AMD EPYC).", "phonopy, phonon dispersion from given force constants (36 atoms): 2 s on 4 vCPUs (AMD EPYC).", "Together these used 244 vCPU-hours."]}}